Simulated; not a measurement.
{"formula": "Ba4Y2Cu5FeO14", "space_group": "Cmmm", "property": "electric field gradients and quadrupole couplings", "method": {"name": "r²SCAN+U (U = 3 eV on Cu and 2.5 eV on Fe)", "program": "dft", "known_error": "In our tests on 74 crystals, none a known magnet or with a U, 83 quadrupole couplings lay typically 10% from the measured ones, but small ones can be far off, and in four salts with nearly degenerate d orbitals Fe's Mössbauer splittings were mostly 1.6 to 3 times too large."}, "notes": ["The gradients are for atoms at rest. Vzz is the tensor's principal value of largest size. A coupling is the size of eQVzz/h, for the isotope's tabulated quadrupole moment Q (Stone, IAEA, INDC(NDS)-0833, 2021). A site's number counts its element's sites in the structure's order.", "The gradients are those of the magnetic state, whose order, uneven filling of the orbitals or slight distortion can give a site a gradient or an asymmetry that the structure's symmetry forbids. Where it makes a site's atoms differ, the largest is given. An NQR line leaves out the hyperfine field of that order, which would split it.", "The remaining notes are on the crystal's structure and ground state.", "r²SCAN+U can choose the wrong magnetic order, or give one to a crystal that really has none."], "caution": "Some of these results are doubtful; see the notes after them.", "values": {"sites": {"Ba": {"Vzz_1e21_V_per_m2": 8.94, "asymmetry": 0.93, "isotope": "137Ba", "quadrupole_coupling_size_MHz": 51.0, "highest_NQR_line_MHz": 29.0}, "Y": {"Vzz_1e21_V_per_m2": -1.88, "asymmetry": 0.69}, "Cu1": {"Vzz_1e21_V_per_m2": 7.23, "asymmetry": 0.8, "Vzz_axis": "along a (towards a neighbouring O)", "isotope": "63Cu", "quadrupole_coupling_size_MHz": 38.4, "highest_NQR_line_MHz": 21.2}, "Cu2": {"Vzz_1e21_V_per_m2": -9.8, "asymmetry": 0.01, "Vzz_axis": "along b", "isotope": "63Cu", "quadrupole_coupling_size_MHz": 52.1, "highest_NQR_line_MHz": 26.1}, "Cu3": {"Vzz_1e21_V_per_m2": -9.38, "asymmetry": 0.02, "Vzz_axis": "along b", "isotope": "63Cu", "quadrupole_coupling_size_MHz": 49.9, "highest_NQR_line_MHz": 25.0}, "Fe": {"Vzz_1e21_V_per_m2": 7.04, "asymmetry": 0.04}, "O1": {"Vzz_1e21_V_per_m2": 15.7, "asymmetry": 0.53, "isotope": "17O", "quadrupole_coupling_size_MHz": 9.69, "highest_NQR_line_MHz": 2.77}, "O2": {"Vzz_1e21_V_per_m2": 10.6, "asymmetry": 0.23, "isotope": "17O", "quadrupole_coupling_size_MHz": 6.55, "highest_NQR_line_MHz": 1.94}, "O3": {"Vzz_1e21_V_per_m2": 10.4, "asymmetry": 0.25, "isotope": "17O", "quadrupole_coupling_size_MHz": 6.45, "highest_NQR_line_MHz": 1.91}, "O4": {"Vzz_1e21_V_per_m2": 7.27, "asymmetry": 0.6, "isotope": "17O", "quadrupole_coupling_size_MHz": 4.5, "highest_NQR_line_MHz": 1.27}, "O5": {"Vzz_1e21_V_per_m2": 13.2, "asymmetry": 0.31, "isotope": "17O", "quadrupole_coupling_size_MHz": 8.19, "highest_NQR_line_MHz": 2.41}, "O6": {"Vzz_1e21_V_per_m2": 10.6, "asymmetry": 0.24, "isotope": "17O", "quadrupole_coupling_size_MHz": 6.57, "highest_NQR_line_MHz": 1.95}}}, "structure": {"cell": {"a": 7.733, "b": 23.453, "c": 3.841}, "sites": [["Ba", "8p", 0.2486, 0.4067, 0], ["Y", "4e", 0.25, 0.25, 0], ["Cu", "2c", 0.5, 0, 0.5], ["Cu", "4j", 0, 0.1792, 0.5], ["Cu", "4j", 0, 0.3213, 0.5], ["Fe", "2d", 0, 0, 0.5], ["O", "4h", 0.2482, 0, 0.5], ["O", "4i", 0, 0.1893, 0], ["O", "4i", 0, 0.3108, 0], ["O", "4j", 0, 0.0778, 0.5], ["O", "4j", 0, 0.4209, 0.5], ["O", "8q", 0.25, 0.1894, 0.5]], "relaxed_in": "r²SCAN+U (U = 3 eV on Cu and 2.5 eV on Fe)", "starting_structure": "a calculated one from the Alexandria database"}, "ground_state": {"method": "r²SCAN+U", "program": "dft", "energy_above_hull_meV_per_atom": 31, "magnetic_order": "antiferromagnetic"}, "notes_on_the_results": {"notes": ["By Löwdin's projections, Cu1's d orbitals hold 9.28 electrons, and dxy + dx²−y² − (dxz + dyz)/2 − dz² is +0.24, with z along the axis of Vzz; Cu2's d orbitals hold 9.32 electrons, and dxy + dx²−y² − (dxz + dyz)/2 − dz² is −0.55, with z along the axis of Vzz; Cu3's d orbitals hold 9.32 electrons, and dxy + dx²−y² − (dxz + dyz)/2 − dz² is −0.53, with z along the axis of Vzz. These counts move charge from anions to cations, so they compare only between sites with like neighbours, and to about 0.03 electron. A positive imbalance makes Vzz more positive, but uneven p orbitals, which aren't counted, often outweigh it.", "At Ba, Y, Fe, O1, O2, O3, O4, O5 and O6, a coarser mesh of k-points may change the gradient by up to a quarter, or by 0.04 × 10²¹ V/m² where it is small.", "Where the asymmetry is near 1, Vzz's sign and axis say little.", "The remaining notes are on the crystal's structure and ground state.", "The electrons with a U may settle in several states, and this is the lowest that a search found in this cell.", "The crystal comes out as a metal with its U, which suits insulators: a U favours moments, and an order of charges or orbitals that would open a gap can be missed."]}, "run_times": {"this_property": ["r²SCAN+U single point with electric field gradients, 2 runs (52 atoms, spin-polarised): 1.9 min (72 k-points) and 2.4 min (200 k-points) on 16 vCPUs (AMD EPYC).", "r²SCAN+U single point (52 atoms, 160 k-points, spin-polarised): 4.8 min on 16 vCPUs (AMD EPYC).", "Together these used 2.4 vCPU-hours."]}}